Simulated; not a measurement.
{"what": "The passage of one Nb atom through graphene with a divacancy.", "series": ["Metals through graphene with a divacancy (the metal changes)", "Nb through openings in graphene (the opening changes)", "Nb through sheets with a divacancy (the sheet changes)"], "method": "Plane-wave PAW DFT in our DFT code, with a smooth cutoff about 390 eV, Gaussian smearing of 0.05 eV, a dipole correction and a search for lower electronic states at each minimum and top. Structures, and every value that names no other method, are from r²SCAN+rVV10 on a shifted 2×2 k-mesh, at its own lattice constant. The values of HSE06+rVV10, rev-vdW-DF2, RPBE are single points at those structures, and not their own minima or saddles. HSE06's rVV10 has our DFT code's own fitted damping. RPBE has no dispersion. Each value under energies includes the change that r²SCAN+rVV10 gave on a shifted 4×4 k-mesh. The periodic cell is neutral, with one guest, and the sheet free-standing, with no substrate, metal film or field. Energies are static, with no zero-point or thermal terms, and with collinear spin and no spin–orbit coupling.", "search": "The learned potential PET-MAD-S 1.6 proposed the structures: it dropped the atom on up to ten spots of each face (or of one, where they're alike) and put it at 16 random places in the sheet, all within 2.5 Å of the defect's middle, and relaxed 15 ways through, of which 1 had its minima relaxed in DFT. The minima and tops given here were then relaxed in r²SCAN+rVV10, with every atom free and the cell fixed, the tops by a climbing elastic band. The atom was also dropped into the widest channel in r²SCAN+rVV10 itself. The path is the lowest over all those hops, which may be joined through copies by symmetry. Hops that looked far lower than the highest weren't climbed. No path was tried on which the atom stays behind in place of one of the sheet's, so a lower route may exist.", "lab_check": "The barriers are unchecked, as we found no measured one for a metal's passage through a known opening. Against related measurements, mostly on supported sheets or bulk crystals, r²SCAN+rVV10 missed two of our marks. Taking a top under the free atom's energy plus 0.3 eV as passable, it gave 4 of 5 reported outcomes (3 of them inferred with DFT's help), but not the only one that was blocked, Au at bilayer silica. For K on graphene it gave a binding 46% (0.46 eV) stronger, and a height just over 7% lower, than those on graphite, against marks of 25% and 7%. It met our marks on 6 bond lengths in graphene's holes (1.2% off on average; 4 are EXAFS fits of N-doped carbon powders) and on adatoms' sites and magnetism (5 of 6 right, but not Co's site).", "known_errors": "The search can miss a lower path or minimum. A second one, with other random starts and twice the effort, moved 5 of 58 random cases' barriers by over 0.1 eV: one down by 0.4 eV (53%), and four up by 8 to 14%. Another learned potential led DFT to a barrier over 0.1 eV lower in 2 of 27 (by 4 to 5%), and to such a deeper minimum in 1 of 28 (by 7% of its binding). Cells about twice as large moved 10 barriers by 0.05 eV on average (1.5% of their mean, but 45% of the smallest), and their binding energies by up to 7%, though the cases that depend most on the k-mesh weren't among them. In 4 cases VASP, on the same structures, differed by up to 0.02 eV in the barrier (at most 8%) and up to 0.13 eV in the binding energy (29% of that one).", "definitions": "A minimum counts if the guest has pulled none of the sheet's atoms from its place and lies within 3.3 Å of the defect's axis, or else only where no other was found. A landing is the lowest such one that an atom dropped from that side relaxed into, which can lie within the sheet, or at which the proposed paths stopped at over 0.5 Å from the middle on that side, if the way from there has the same top. A barrier is the path's top over that landing, so it leaves out the energy to get away again afterwards. The binding energy is the free atom's and the empty sheet's, less that of the deepest minimum that counts, which needn't lie on the path. A height is over the sheet's middle plane, as that lies about the atom. The solid metal is bcc Nb.", "empty_sheet": {"cell": "C70", "unstrained_lattice_constant_A": 2.455, "faces_are_alike": true, "widest_straight_channel_radius_to_the_nuclei_A": 1.77, "buckling_A": 0.01, "cell_moment_muB": {"r²SCAN+rVV10": 0.0, "HSE06+rVV10": 0.0, "rev-vdW-DF2": 0.0, "RPBE": 0.0}, "work_function_of_the_upper_face_eV": 4.47, "about": "This is the lowest form that was found from starts near the plain cut. One whose atoms have hopped to other sites could be lower.", "largest_move_as_the_opening_relaxed_A": 0.34}, "free_atom_moment_muB": {"r²SCAN+rVV10": 5.0, "HSE06+rVV10": 5.0, "rev-vdW-DF2": 5.0, "RPBE": 5.0}, "outcome": "In r²SCAN+rVV10 the opening holds the atom 7.0 eV more tightly than the perfect sheet does, so getting away costs more than passing.", "energies": {"barrier_from_above_eV": {"r²SCAN+rVV10": 2.27, "HSE06+rVV10": 2.2, "rev-vdW-DF2": 2.3, "RPBE": 2.28}, "binding_energy_eV": {"r²SCAN+rVV10": 8.29, "HSE06+rVV10": 8.44, "rev-vdW-DF2": 8.22, "RPBE": 7.0}, "top_over_the_free_atom_eV": {"r²SCAN+rVV10": -6.02, "HSE06+rVV10": -6.25, "rev-vdW-DF2": -5.92, "RPBE": -4.72}, "deepest_minimum_over_the_solid_metal_eV": {"r²SCAN+rVV10": -1.53}, "top_over_the_solid_metal_eV": {"r²SCAN+rVV10": 0.75}, "deepest_minimum_over_an_adatom_on_the_perfect_sheet_eV": {"r²SCAN+rVV10": -7.04, "HSE06+rVV10": -7.24, "rev-vdW-DF2": -6.76, "RPBE": -6.27}, "top_over_an_adatom_on_the_perfect_sheet_eV": {"r²SCAN+rVV10": -4.77, "HSE06+rVV10": -5.05, "rev-vdW-DF2": -4.46, "RPBE": -3.99}}, "agreement": {"barrier_from_above": "The 4 functionals span 0.10 eV (4% of r²SCAN+rVV10's value), and agree on the sign.", "binding_energy": "The 4 functionals span 1.44 eV (17% of r²SCAN+rVV10's value), and agree on the sign.", "top_over_the_free_atom": "The 4 functionals span 1.53 eV (25% of r²SCAN+rVV10's value), and agree on the sign."}, "rates": {"about": "log₁₀ of the passages a second of an atom at the upper landing, by Arrhenius's law with an assumed, and not calculated, attempt frequency of 10¹³ per second. It leaves out getting away on the far side, and the atom's leaving by easier ways.", "at_100_C": {"r²SCAN+rVV10": -17.7, "HSE06+rVV10": -16.7, "rev-vdW-DF2": -18.1, "RPBE": -17.8, "spread_in_decades": 1.4}, "at_400_C": {"r²SCAN+rVV10": -4.0, "HSE06+rVV10": -3.5, "rev-vdW-DF2": -4.2, "RPBE": -4.1, "spread_in_decades": 0.7}}, "landing_from_above": {"height_A": 0.93, "nearest_neighbours_A": {"C": [2.09, 2.09, 2.09, 2.09]}, "guest_hirshfeld_moment_muB": 0.69, "guest_bader_charge_e": 1.7, "sheet_bonds_opened": ["C–C from 1.81 to 2.57 Å", "C–C from 1.81 to 2.57 Å"], "largest_move_of_a_sheet_atom_A": 0.45, "cell_moment_muB": {"r²SCAN+rVV10": 1.0, "HSE06+rVV10": 1.0, "rev-vdW-DF2": 1.0, "RPBE": 1.0}, "work_function_of_the_upper_face_eV": 4.06}, "top_of_the_path": {"height_A": 0.17, "nearest_neighbours_A": {"C": [1.97, 1.98, 2.13, 2.21, 2.36, 2.37]}, "guest_hirshfeld_moment_muB": 0.88, "guest_bader_charge_e": 1.85, "sheet_bonds_opened": ["C–C from 1.81 to 2.92 Å", "C–C from 1.81 to 2.72 Å"], "largest_move_of_a_sheet_atom_A": 1.04, "cell_moment_muB": {"r²SCAN+rVV10": 1.0, "HSE06+rVV10": 1.0, "rev-vdW-DF2": 1.0, "RPBE": 1.0}, "work_function_of_the_upper_face_eV": 4.36, "energy_of_bending_the_sheet_alone_eV": 3.88}, "path": {"about": "From above to below, in r²SCAN+rVV10, without the finer mesh. Energies count from the landing from above, and the images' include the smearing's entropy.", "steps": [{"minimum_eV": 0.0, "height_A": 0.93, "nearest_neighbours_A": {"C": [2.09, 2.09, 2.09, 2.09]}}, {"hop": "climbed", "top_eV": 2.27, "images_height_A": [0.93, 0.91, 0.17, -0.81, -0.93], "images_eV": [0.0, 0.07, 2.27, 0.19, 0.0], "images_cell_moment_muB": [1.0, 1.0, 1.0, 1.0, 1.0]}, {"minimum_eV": 0.0, "height_A": -0.93, "nearest_neighbours_A": {"C": [2.09, 2.09, 2.09, 2.09]}}], "crosses_this_far_from_the_axis_A": 0.3}, "structures": {"about": "Cartesian positions in Å, from r²SCAN+rVV10, of the guest and of 24 of the sheet's atoms about its way.", "cell": [[14.728, 0.0, 0.0], [-7.364, 12.755, 0.0], [0.0, 0.0, 14.0]], "empty": ["C -1.94 2.46 0.00", "C -0.87 1.54 0.00", "C -1.89 3.87 0.00", "C 1.89 -3.87 0.01", "C 0.87 -1.54 0.00", "C 1.94 -2.46 0.00", "C 1.77 0.02 0.00", "C 3.10 -0.45 0.00", "C 0.43 2.20 0.00", "C 1.69 1.48 0.00", "C 0.53 3.72 0.00", "C 3.20 -1.84 0.01", "C 4.29 0.30 0.00", "C 2.95 2.32 0.00", "C -4.29 -0.30 0.00", "C -4.23 -1.71 0.00", "C -2.95 -2.32 0.00", "C -3.10 0.45 0.00", "C -1.77 -0.02 0.00", "C -3.20 1.84 0.00", "C -0.53 -3.72 0.00", "C 0.64 -4.52 0.00", "C -1.69 -1.48 0.00", "C -0.43 -2.20 0.00"], "landing_from_above": ["Nb 0.00 0.00 1.05", "C -1.81 2.48 0.08", "C -0.57 1.82 0.18", "C -1.83 3.90 0.00", "C 1.83 -3.90 0.01", "C 0.57 -1.82 0.19", "C 1.81 -2.48 0.08", "C 1.86 0.41 0.17", "C 3.05 -0.33 0.07", "C 0.63 2.53 0.12", "C 1.88 1.81 0.12", "C 0.62 3.94 0.04", "C 3.05 -1.76 0.06", "C 4.29 0.37 -0.01", "C 3.10 2.51 0.03", "C -4.29 -0.37 0.01", "C -4.31 -1.78 0.01", "C -3.10 -2.51 0.05", "C -3.05 0.33 0.08", "C -1.86 -0.41 0.19", "C -3.05 1.76 0.06", "C -0.62 -3.94 0.05", "C 0.61 -4.62 0.01", "C -1.88 -1.81 0.14", "C -0.63 -2.53 0.14"], "top_of_the_path": ["Nb -0.20 -0.19 0.36", "C -1.81 2.46 -0.06", "C -0.56 1.81 -0.28", "C -1.83 3.88 -0.10", "C 1.87 -3.95 0.17", "C 0.71 -1.92 0.59", "C 1.89 -2.54 0.26", "C 1.84 0.41 -0.24", "C 3.04 -0.33 -0.14", "C 0.63 2.53 -0.33", "C 1.88 1.80 -0.32", "C 0.63 3.94 -0.24", "C 3.07 -1.77 0.01", "C 4.29 0.36 -0.20", "C 3.10 2.51 -0.28", "C -4.36 -0.36 0.23", "C -4.33 -1.78 0.23", "C -3.10 -2.49 0.35", "C -3.17 0.36 0.46", "C -2.08 -0.37 0.93", "C -3.07 1.77 0.16", "C -0.61 -3.92 0.33", "C 0.62 -4.62 0.21", "C -1.92 -1.77 0.68", "C -0.58 -2.52 0.59"]}, "run_times": ["relaxation with r²SCAN+rVV10 in our DFT code (2 atoms): 4 s on 8 vCPUs (AMD EPYC).", "starting structures, relaxed by the learned potential PET-MAD-S 1.6 (70 atoms): 71 s on 4 vCPUs (AMD EPYC).", "r²SCAN+rVV10 relaxations in our DFT code, with searches for lower electronic states, 21 runs (70 to 71 atoms): 85 to 491 s each on 16 vCPUs (AMD EPYC).", "a search for resting places and paths, by the learned potential PET-MAD-S 1.6 (71 atoms): 402 s on 8 vCPUs (AMD EPYC).", "r²SCAN+rVV10 climbing elastic band in our DFT code, with a search for lower electronic states at its top, 2 runs (71 atoms): 536 to 719 s each on 16 vCPUs (AMD EPYC).", "single points in our DFT code, with searches for lower electronic states, by r²SCAN+rVV10, rev-vdW-DF2, RPBE, 4 runs (1 to 71 atoms): 84 to 347 s each on 16 vCPUs (AMD EPYC).", "HSE06+rVV10 single point in our DFT code, started from r²SCAN+rVV10's, with searches for lower electronic states, 4 runs (1 to 71 atoms): 17 to 30 s each on one H200.", "single points in our DFT code, with searches for lower electronic states, by r²SCAN+rVV10 (70 atoms): 180 s on 16 vCPUs (AMD EPYC).", "r²SCAN+rVV10 relaxation of the solid metal in our DFT code (1 atoms): 16 s on 8 vCPUs (AMD EPYC)."]}